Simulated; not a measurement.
{"series": "Core levels after adsorption of MoF6 on bare silicides and aluminides", "what_changes": "the compound", "about": "These values are gathered from the members' own records, and the series may have further members that aren't given here. A pair of members is compared in the methods that have both. The methods disagree on it if two put it in opposite orders, each by more than any stated margin, and it's otherwise too close to tell if one is within that margin. Signs are counted likewise. A percentage is null where the mean size is within the margin. Agreement between methods doesn't show that they're right.", "quantities": [{"quantity": "Mo 3d5/2 binding energy from the Fermi level, in eV", "methods_and_checks": ["Plane-wave PAW DFT in VASP 6.6.1, as the difference of total energies with and without a core hole, corrected on a surface for the hole's periodic images. Each functional takes the same structure, which r²SCAN+rVV10 in our DFT code relaxed, mostly from a learned potential's proposal. Each element's binding energies are tied to one measured line, so the functionals' agreement on their size shows little, and it's their changes between members that test them. The runs have a frozen core, and on our test molecules r²SCAN's 2p shifts of Al, Si, P and S were on average 6 to 7% larger than all-electron PySCF's, by up to 0.6 eV, and some metals' were off by as large a share or more. A small shift whose initial- and final-state parts nearly cancel can be off by a larger one. A member with unlike atoms of an element gives the sort that its note names. Unless the quantity names an element, that atom can be of another element from one member to the next, as the one that binds comes first. Outside metals each face has its own zero, its vacuum level, so a change of binding energy between faces includes that of their potentials, and spectra wouldn't show it as it stands. Members can differ in their site and coverage, and their own records have the known errors."], "members": [{"member": "bare C54-TiSi₂(001)", "note": "3d5/2 of Mo in MoF6, bonded to 6 F, and to 2 Si of the surface; its own record has a doubt; its sort is unchecked against measurements", "r²SCAN": 229.77, "RPBE": 229.64, "PBEsol": 229.64}, {"member": "bare CoSi₂(111), ending in a Si–Co–Si trilayer", "note": "3d5/2 of Mo in MoF6, bonded to 6 F; its own record has a doubt; its sort is unchecked against measurements", "r²SCAN": 229.25, "RPBE": 229.28, "PBEsol": 229.3}, {"member": "bare NiSi(010), in the setting Pnma, whose b is the shortest axis", "note": "3d5/2 of Mo in MoF6, bonded to 6 F; its own record has a doubt; its sort is unchecked against measurements", "r²SCAN": 229.62, "RPBE": 229.68, "PBEsol": 229.73}, {"member": "bare NiAl(110)", "note": "3d5/2 of Mo in MoF6, bonded to 6 F, and to Ni of the surface; its own record has a doubt; its sort is unchecked against measurements", "r²SCAN": 229.77, "RPBE": 229.87, "PBEsol": 229.95}, {"member": "bare RuAl(110)", "note": "3d5/2 of Mo in MoF6, bonded to 6 F, and to Ru of the surface; its own record has a doubt; its sort is unchecked against measurements", "r²SCAN": 230.22, "RPBE": 230.07, "PBEsol": 230.07}], "agreement": {"margin": 0.1, "all methods": {"on_each_member's_sign": {"agree": 5, "disagree": 0}, "on_each_pair's_order": {"agree": 8, "disagree": 0, "too_close_to_tell": 2}}, "RPBE against r²SCAN": {"on_each_member's_sign": {"agree": 5, "disagree": 0}, "on_each_pair's_order": {"agree": 8, "disagree": 0, "too_close_to_tell": 2}, "mean_difference": -0.018, "mean_absolute_difference_as_percent_of_the_mean_size": 0.0, "mean_absolute_difference_in_changes_between_members_as_percent_of_their_mean_size": 33.0}, "PBEsol against r²SCAN": {"on_each_member's_sign": {"agree": 5, "disagree": 0}, "on_each_pair's_order": {"agree": 8, "disagree": 0, "too_close_to_tell": 2}, "mean_difference": 0.012, "mean_absolute_difference_as_percent_of_the_mean_size": 0.1, "mean_absolute_difference_in_changes_between_members_as_percent_of_their_mean_size": 43.1}}}, {"quantity": "shift from free MoF6's Mo bonded to 6 F, in eV", "methods_and_checks": ["Plane-wave PAW DFT in VASP 6.6.1, as the difference of total energies with and without a core hole, corrected on a surface for the hole's periodic images. Each functional takes the same structure, which r²SCAN+rVV10 in our DFT code relaxed, mostly from a learned potential's proposal. Each element's binding energies are tied to one measured line, so the functionals' agreement on their size shows little, and it's their changes between members that test them. The runs have a frozen core, and on our test molecules r²SCAN's 2p shifts of Al, Si, P and S were on average 6 to 7% larger than all-electron PySCF's, by up to 0.6 eV, and some metals' were off by as large a share or more. A small shift whose initial- and final-state parts nearly cancel can be off by a larger one. A member with unlike atoms of an element gives the sort that its note names. Unless the quantity names an element, that atom can be of another element from one member to the next, as the one that binds comes first. Outside metals each face has its own zero, its vacuum level, so a change of binding energy between faces includes that of their potentials, and spectra wouldn't show it as it stands. Members can differ in their site and coverage, and their own records have the known errors."], "members": [{"member": "bare C54-TiSi₂(001)", "note": "3d5/2 of Mo in MoF6, bonded to 6 F, and to 2 Si of the surface; counted from free MoF6's Mo bonded to 6 F; its own record has a doubt; its sort is unchecked against measurements", "r²SCAN": -10.14, "RPBE": -9.62, "PBEsol": -9.43}, {"member": "bare CoSi₂(111), ending in a Si–Co–Si trilayer", "note": "3d5/2 of Mo in MoF6, bonded to 6 F; counted from free MoF6's Mo bonded to 6 F; its own record has a doubt; its sort is unchecked against measurements", "r²SCAN": -9.13, "RPBE": -8.59, "PBEsol": -8.41}, {"member": "bare NiSi(010), in the setting Pnma, whose b is the shortest axis", "note": "3d5/2 of Mo in MoF6, bonded to 6 F; counted from free MoF6's Mo bonded to 6 F; its own record has a doubt; its sort is unchecked against measurements", "r²SCAN": -9.33, "RPBE": -8.7, "PBEsol": -8.45}, {"member": "bare NiAl(110)", "note": "3d5/2 of Mo in MoF6, bonded to 6 F, and to Ni of the surface; counted from free MoF6's Mo bonded to 6 F; its own record has a doubt; its sort is unchecked against measurements", "r²SCAN": -9.08, "RPBE": -8.44, "PBEsol": -8.16}, {"member": "bare RuAl(110)", "note": "3d5/2 of Mo in MoF6, bonded to 6 F, and to Ru of the surface; counted from free MoF6's Mo bonded to 6 F; its own record has a doubt; its sort is unchecked against measurements", "r²SCAN": -8.71, "RPBE": -8.27, "PBEsol": -8.04}], "agreement": {"margin": 0.1, "all methods": {"on_each_member's_sign": {"agree": 5, "disagree": 0}, "on_each_pair's_order": {"agree": 8, "disagree": 0, "too_close_to_tell": 2}}, "RPBE against r²SCAN": {"on_each_member's_sign": {"agree": 5, "disagree": 0}, "on_each_pair's_order": {"agree": 9, "disagree": 0, "too_close_to_tell": 1}, "mean_difference": 0.554, "mean_absolute_difference_as_percent_of_the_mean_size": 6.0, "mean_absolute_difference_in_changes_between_members_as_percent_of_their_mean_size": 16.4}, "PBEsol against r²SCAN": {"on_each_member's_sign": {"agree": 5, "disagree": 0}, "on_each_pair's_order": {"agree": 8, "disagree": 0, "too_close_to_tell": 2}, "mean_difference": 0.78, "mean_absolute_difference_as_percent_of_the_mean_size": 8.4, "mean_absolute_difference_in_changes_between_members_as_percent_of_their_mean_size": 21.5}}}, {"quantity": "F 1s binding energy from the Fermi level, in eV", "methods_and_checks": ["Plane-wave PAW DFT in VASP 6.6.1, as the difference of total energies with and without a core hole, corrected on a surface for the hole's periodic images. Each functional takes the same structure, which r²SCAN+rVV10 in our DFT code relaxed, mostly from a learned potential's proposal. Each element's binding energies are tied to one measured line, so the functionals' agreement on their size shows little, and it's their changes between members that test them. The runs have a frozen core, and on our test molecules r²SCAN's 2p shifts of Al, Si, P and S were on average 6 to 7% larger than all-electron PySCF's, by up to 0.6 eV, and some metals' were off by as large a share or more. A small shift whose initial- and final-state parts nearly cancel can be off by a larger one. A member with unlike atoms of an element gives the sort that its note names. Unless the quantity names an element, that atom can be of another element from one member to the next, as the one that binds comes first. Outside metals each face has its own zero, its vacuum level, so a change of binding energy between faces includes that of their potentials, and spectra wouldn't show it as it stands. Members can differ in their site and coverage, and their own records have the known errors."], "members": [{"member": "bare C54-TiSi₂(001)", "note": "1s of F in MoF6, bonded to Mo, and to Ti of the surface; its own record has a doubt; its sort is unchecked against measurements", "r²SCAN": 684.39, "RPBE": 684.32, "PBEsol": 684.5}, {"member": "bare CoSi₂(111), ending in a Si–Co–Si trilayer", "note": "1s of F in MoF6, bonded to Mo, and to Si of the surface; its own record has a doubt; its sort is unchecked against measurements", "r²SCAN": 685.69, "RPBE": 685.62, "PBEsol": 685.75}, {"member": "bare NiSi(010), in the setting Pnma, whose b is the shortest axis", "note": "1s of F in MoF6, bonded to Mo, and to Si of the surface; its own record has a doubt; its sort is unchecked against measurements", "r²SCAN": 685.99, "RPBE": 685.87, "PBEsol": 686.0}, {"member": "bare NiAl(110)", "note": "1s of F in MoF6, bonded to Mo, and to Al of the surface; the mean of 2 at 684.58 and 2 at 684.90 in r²SCAN; its own record has a doubt; its sort is unchecked against measurements", "r²SCAN": 684.74, "RPBE": 684.68, "PBEsol": 684.83}, {"member": "bare RuAl(110)", "note": "1s of F in MoF6, bonded to Mo, and to Al of the surface; the mean of 2 at 684.23 and 2 at 684.79 in r²SCAN; its own record has a doubt; its sort is unchecked against measurements", "r²SCAN": 684.51, "RPBE": 684.42, "PBEsol": 684.55}], "agreement": {"margin": 0.1, "all methods": {"on_each_member's_sign": {"agree": 5, "disagree": 0}, "on_each_pair's_order": {"agree": 9, "disagree": 0, "too_close_to_tell": 1}}, "RPBE against r²SCAN": {"on_each_member's_sign": {"agree": 5, "disagree": 0}, "on_each_pair's_order": {"agree": 9, "disagree": 0, "too_close_to_tell": 1}, "mean_difference": -0.082, "mean_absolute_difference_as_percent_of_the_mean_size": 0.0, "mean_absolute_difference_in_changes_between_members_as_percent_of_their_mean_size": 3.2}, "PBEsol against r²SCAN": {"on_each_member's_sign": {"agree": 5, "disagree": 0}, "on_each_pair's_order": {"agree": 9, "disagree": 0, "too_close_to_tell": 1}, "mean_difference": 0.062, "mean_absolute_difference_as_percent_of_the_mean_size": 0.0, "mean_absolute_difference_in_changes_between_members_as_percent_of_their_mean_size": 5.7}}}, {"quantity": "shift from free MoF6's F bonded to Mo, in eV", "methods_and_checks": ["Plane-wave PAW DFT in VASP 6.6.1, as the difference of total energies with and without a core hole, corrected on a surface for the hole's periodic images. Each functional takes the same structure, which r²SCAN+rVV10 in our DFT code relaxed, mostly from a learned potential's proposal. Each element's binding energies are tied to one measured line, so the functionals' agreement on their size shows little, and it's their changes between members that test them. The runs have a frozen core, and on our test molecules r²SCAN's 2p shifts of Al, Si, P and S were on average 6 to 7% larger than all-electron PySCF's, by up to 0.6 eV, and some metals' were off by as large a share or more. A small shift whose initial- and final-state parts nearly cancel can be off by a larger one. A member with unlike atoms of an element gives the sort that its note names. Unless the quantity names an element, that atom can be of another element from one member to the next, as the one that binds comes first. Outside metals each face has its own zero, its vacuum level, so a change of binding energy between faces includes that of their potentials, and spectra wouldn't show it as it stands. Members can differ in their site and coverage, and their own records have the known errors."], "members": [{"member": "bare C54-TiSi₂(001)", "note": "1s of F in MoF6, bonded to Mo, and to Ti of the surface; counted from free MoF6's F bonded to Mo; its own record has a doubt; its sort is unchecked against measurements", "r²SCAN": -4.99, "RPBE": -4.9, "PBEsol": -4.75}, {"member": "bare CoSi₂(111), ending in a Si–Co–Si trilayer", "note": "1s of F in MoF6, bonded to Mo, and to Si of the surface; counted from free MoF6's F bonded to Mo; its own record has a doubt; its sort is unchecked against measurements", "r²SCAN": -2.16, "RPBE": -2.21, "PBEsol": -2.15}, {"member": "bare NiSi(010), in the setting Pnma, whose b is the shortest axis", "note": "1s of F in MoF6, bonded to Mo, and to Si of the surface; counted from free MoF6's F bonded to Mo; its own record has a doubt; its sort is unchecked against measurements", "r²SCAN": -2.43, "RPBE": -2.48, "PBEsol": -2.36}, {"member": "bare NiAl(110)", "note": "1s of F in MoF6, bonded to Mo, and to Al of the surface; the mean of 2 at -3.74 and 2 at -3.42 in r²SCAN; counted from free MoF6's F bonded to Mo; its own record has a doubt; its sort is unchecked against measurements", "r²SCAN": -3.58, "RPBE": -3.58, "PBEsol": -3.46}, {"member": "bare RuAl(110)", "note": "1s of F in MoF6, bonded to Mo, and to Al of the surface; the mean of 2 at -4.16 and 2 at -3.61 in r²SCAN; counted from free MoF6's F bonded to Mo; its own record has a doubt; its sort is unchecked against measurements", "r²SCAN": -3.89, "RPBE": -3.88, "PBEsol": -3.74}], "agreement": {"margin": 0.1, "all methods": {"on_each_member's_sign": {"agree": 5, "disagree": 0}, "on_each_pair's_order": {"agree": 10, "disagree": 0}}, "RPBE against r²SCAN": {"on_each_member's_sign": {"agree": 5, "disagree": 0}, "on_each_pair's_order": {"agree": 10, "disagree": 0}, "mean_difference": 0.0, "mean_absolute_difference_as_percent_of_the_mean_size": 1.2, "mean_absolute_difference_in_changes_between_members_as_percent_of_their_mean_size": 4.8}, "PBEsol against r²SCAN": {"on_each_member's_sign": {"agree": 5, "disagree": 0}, "on_each_pair's_order": {"agree": 10, "disagree": 0}, "mean_difference": 0.118, "mean_absolute_difference_as_percent_of_the_mean_size": 3.5, "mean_absolute_difference_in_changes_between_members_as_percent_of_their_mean_size": 7.6}}}, {"quantity": "shift from the substrate's own line, of a surface atom that the species has changed, in eV", "methods_and_checks": ["Plane-wave PAW DFT in VASP 6.6.1, as the difference of total energies with and without a core hole, corrected on a surface for the hole's periodic images. Each functional takes the same structure, which r²SCAN+rVV10 in our DFT code relaxed, mostly from a learned potential's proposal. Each element's binding energies are tied to one measured line, so the functionals' agreement on their size shows little, and it's their changes between members that test them. The runs have a frozen core, and on our test molecules r²SCAN's 2p shifts of Al, Si, P and S were on average 6 to 7% larger than all-electron PySCF's, by up to 0.6 eV, and some metals' were off by as large a share or more. A small shift whose initial- and final-state parts nearly cancel can be off by a larger one. A member with unlike atoms of an element gives the sort that its note names. Unless the quantity names an element, that atom can be of another element from one member to the next, as the one that binds comes first. Outside metals each face has its own zero, its vacuum level, so a change of binding energy between faces includes that of their potentials, and spectra wouldn't show it as it stands. Members can differ in their site and coverage, and their own records have the known errors."], "members": [{"member": "bare C54-TiSi₂(001)", "note": "2p3/2 of surface Ti bonded to 7 Si, and to F of the species; its own record has a doubt; its sort is unchecked against measurements", "r²SCAN": 0.99, "RPBE": 0.92, "PBEsol": 0.92}, {"member": "bare CoSi₂(111), ending in a Si–Co–Si trilayer", "note": "2p3/2 of surface Si bonded to 3 Co and 2 Si, and to F of the species; its own record has a doubt; its sort is unchecked against measurements", "r²SCAN": 0.76, "RPBE": 0.7, "PBEsol": 0.69}, {"member": "bare NiSi(010), in the setting Pnma, whose b is the shortest axis", "note": "2p3/2 of surface Ni bonded to 4 Si, and to F of the species; its own record has a doubt; its sort is unchecked against measurements", "r²SCAN": -0.98, "RPBE": -0.96, "PBEsol": -0.94}, {"member": "bare NiAl(110)", "note": "2p3/2 of surface Ni bonded to 6 Al and 3 Ni, and to Mo of the species; its own record has a doubt; its sort is unchecked against measurements", "r²SCAN": 0.03, "RPBE": 0.04, "PBEsol": 0.04}, {"member": "bare RuAl(110)", "note": "3d5/2 of surface Ru bonded to 6 Al and 4 Ru, and to F of the species; its own record has a doubt; its sort is unchecked against measurements", "r²SCAN": -0.05, "RPBE": -0.05, "PBEsol": -0.03}], "agreement": {"margin": 0.1, "all methods": {"on_each_member's_sign": {"agree": 3, "disagree": 0, "too_close_to_tell": 2}, "on_each_pair's_order": {"agree": 9, "disagree": 0, "too_close_to_tell": 1}}, "RPBE against r²SCAN": {"on_each_member's_sign": {"agree": 3, "disagree": 0, "too_close_to_tell": 2}, "on_each_pair's_order": {"agree": 9, "disagree": 0, "too_close_to_tell": 1}, "mean_difference": -0.02, "mean_absolute_difference_as_percent_of_the_mean_size": 5.7, "mean_absolute_difference_in_changes_between_members_as_percent_of_their_mean_size": 5.3}, "PBEsol against r²SCAN": {"on_each_member's_sign": {"agree": 3, "disagree": 0, "too_close_to_tell": 2}, "on_each_pair's_order": {"agree": 9, "disagree": 0, "too_close_to_tell": 1}, "mean_difference": -0.014, "mean_absolute_difference_as_percent_of_the_mean_size": 7.5, "mean_absolute_difference_in_changes_between_members_as_percent_of_their_mean_size": 6.5}}}]}